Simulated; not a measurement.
{"series": "The resistivity of W in place of an atom in conductors for wiring (those whose own defects typically add over 60 µΩ·cm per at.%)", "what_changes": "the conductor, and the site in a compound", "about": "These values are gathered from the members' own records, and the series may have further members that aren't given here. A pair of members is compared in the methods that have both. The methods disagree on it if two put it in opposite orders, each by more than any stated margin, and it's otherwise too close to tell if one is within that margin. Signs are counted likewise. A percentage is null where the mean size is within the margin. Agreement between methods doesn't show that they're right.", "quantities": [{"quantity": "the added resistivity in the dilute limit, in µΩ·cm per at.%, as a mean over directions", "methods_and_checks": ["The cold residual resistivity of a lone relaxed defect, by plane-wave PAW DFT, with no spin–orbit coupling. This method passed its lab check on elemental metals. The main method differed from the measured residual resistivities of 67 solutes and vacancies, in 12 elemental metals, by 30% on average, where our limit for passing is 35%. The 6 vacancies were off by a factor of 1.6 on average (5 too high), and the 12 solutes in cobalt by a factor of 1.6 on average (11 too low). The worst was a magnetic solute, too low by a factor of 4.9 in r²SCAN, but within a quarter in three other functionals. The main method differed from 6 less certain values, among them Ru's only two, by a factor of 2.3 on average. We found no measurement for Rh, Ir or a compound."], "members": [{"member": "CoSi: W on the Co site", "note": "Its final runs have a smearing of 0.03 eV, in place of our usual 0.1, unless this note says otherwise. Defects add very much in this crystal, as they do in semimetals. The value is only the slope at vanishing concentration, with the pure, cold crystal's Fermi level. A whole at.% would shift and blur the bands, and may add far less, as it may at room temperature.", "r²SCAN": 734.0, "PBEsol": 686.0, "RPBE": 702.0, "LAK": 774.0}, {"member": "CoSi: W on the Si site", "note": "Its final runs have a smearing of 0.03 eV, in place of our usual 0.1, unless this note says otherwise. Defects add very much in this crystal, as they do in semimetals. The value is only the slope at vanishing concentration, with the pure, cold crystal's Fermi level. A whole at.% would shift and blur the bands, and may add far less, as it may at room temperature. The small cell's value is 63% higher, so the large one's may not have converged. In r²SCAN, PBEsol, RPBE and LAK the program warns that the defect's disturbance fills the supercell.", "r²SCAN": 216.0, "PBEsol": 183.0, "RPBE": 177.0, "LAK": 251.0}, {"member": "MoSi2: W on the Mo site", "note": "Defects add very much in this crystal, as they do in semimetals. The value is only the slope at vanishing concentration, with the pure, cold crystal's Fermi level. A whole at.% would shift and blur the bands, and may add far less, as it may at room temperature. Spin–orbit coupling, which these values lack, raises the small cell's by 40%.", "r²SCAN": 0.594, "PBEsol": 0.557, "RPBE": 0.635, "LAK": 0.796}, {"member": "MoSi2: W on the Si site", "note": "Defects add very much in this crystal, as they do in semimetals. The value is only the slope at vanishing concentration, with the pure, cold crystal's Fermi level. A whole at.% would shift and blur the bands, and may add far less, as it may at room temperature. The small cell's value is 38% higher, so the large one's may not have converged. In r²SCAN, PBEsol, RPBE and LAK the program warns that the defect's disturbance fills the supercell.", "r²SCAN": 79.9, "PBEsol": 65.4, "RPBE": 70.2, "LAK": 100.0}, {"member": "Al3Nb: W on the Al site 2b", "note": "Its final runs have a smearing of 0.03 eV, in place of our usual 0.1, unless this note says otherwise. Defects add very much in this crystal, as they do in semimetals. The value is only the slope at vanishing concentration, with the pure, cold crystal's Fermi level. A whole at.% would shift and blur the bands, and may add far less, as it may at room temperature. The small cell's value is 15% higher, so the large one's may not have converged. Spin–orbit coupling, which these values lack, raises the small cell's by 30%. It has a moment only in r²SCAN, and r²SCAN tends to overstate metals' moments.", "r²SCAN": 235.0, "PBEsol": 416.0, "RPBE": 392.0}, {"member": "Al3Nb: W on the Al site 4d", "note": "Its final runs have a smearing of 0.03 eV, in place of our usual 0.1, unless this note says otherwise. Defects add very much in this crystal, as they do in semimetals. The value is only the slope at vanishing concentration, with the pure, cold crystal's Fermi level. A whole at.% would shift and blur the bands, and may add far less, as it may at room temperature. The small cell's value is 82% higher, so the large one's may not have converged. Spin–orbit coupling, which these values lack, raises the small cell's by 16%. In r²SCAN, PBEsol, RPBE and LAK the program warns that the defect's disturbance fills the supercell.", "r²SCAN": 224.0, "PBEsol": 204.0, "RPBE": 195.0, "LAK": 227.0}, {"member": "Al3Nb: W on the Nb site", "note": "Its final runs have a smearing of 0.03 eV, in place of our usual 0.1, unless this note says otherwise. Defects add very much in this crystal, as they do in semimetals. The value is only the slope at vanishing concentration, with the pure, cold crystal's Fermi level. A whole at.% would shift and blur the bands, and may add far less, as it may at room temperature. The small cell's value is 37% higher, so the large one's may not have converged. Spin–orbit coupling, which these values lack, raises the small cell's by 46%.", "r²SCAN": 21.3, "PBEsol": 18.8, "RPBE": 20.3, "LAK": 25.2}, {"member": "RhSi: W on the Rh site", "note": "Defects add very much in this crystal, as they do in semimetals. The value is only the slope at vanishing concentration, with the pure, cold crystal's Fermi level. A whole at.% would shift and blur the bands, and may add far less, as it may at room temperature.", "r²SCAN": 263.0, "PBEsol": 272.0, "RPBE": 287.0, "LAK": 257.0}, {"member": "RhSi: W on the Si site", "note": "Defects add very much in this crystal, as they do in semimetals. The value is only the slope at vanishing concentration, with the pure, cold crystal's Fermi level. A whole at.% would shift and blur the bands, and may add far less, as it may at room temperature. The small cell's value is 21% lower, so the large one's may not have converged.", "r²SCAN": 154.0, "PBEsol": 153.0, "RPBE": 161.0, "LAK": 162.0}, {"member": "TiSi: W on the Si site", "note": "Defects add very much in this crystal, as they do in semimetals. The value is only the slope at vanishing concentration, with the pure, cold crystal's Fermi level. A whole at.% would shift and blur the bands, and may add far less, as it may at room temperature.", "r²SCAN": 73.8, "PBEsol": 77.8, "RPBE": 74.5, "LAK": 68.9}, {"member": "TiSi: W on the Ti site", "note": "Defects add very much in this crystal, as they do in semimetals. The value is only the slope at vanishing concentration, with the pure, cold crystal's Fermi level. A whole at.% would shift and blur the bands, and may add far less, as it may at room temperature.", "r²SCAN": 24.3, "PBEsol": 22.1, "RPBE": 23.5, "LAK": 25.3}], "agreement": {"margin": 0.1, "PBEsol against r²SCAN": {"on_each_member's_sign": {"agree": 11, "disagree": 0}, "on_each_pair's_order": {"agree": 53, "disagree": 2}, "mean_difference": 6.61, "mean_absolute_difference_as_percent_of_the_mean_size": 15.6, "mean_absolute_difference_in_changes_between_members_as_percent_of_their_mean_size": 24.8}, "RPBE against r²SCAN": {"on_each_member's_sign": {"agree": 11, "disagree": 0}, "on_each_pair's_order": {"agree": 53, "disagree": 2}, "mean_difference": 7.02, "mean_absolute_difference_as_percent_of_the_mean_size": 14.8, "mean_absolute_difference_in_changes_between_members_as_percent_of_their_mean_size": 23.4}, "LAK against r²SCAN": {"on_each_member's_sign": {"agree": 10, "disagree": 0}, "on_each_pair's_order": {"agree": 43, "disagree": 1, "too_close_to_tell": 1}, "mean_difference": 10.0, "mean_absolute_difference_as_percent_of_the_mean_size": 6.8, "mean_absolute_difference_in_changes_between_members_as_percent_of_their_mean_size": 8.3}}}]}